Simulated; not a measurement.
{"formula": "Rb2YNpTe4", "space_group": "P2/m", "property": "electric field gradients and quadrupole couplings", "method": {"name": "r²SCAN+rVV10", "program": "dft", "known_error": "In our tests on 74 crystals, none a known magnet or with a U, 83 quadrupole couplings lay typically 10% from the measured ones, but small ones can be far off, and in four salts with nearly degenerate d orbitals Fe's Mössbauer splittings were mostly 1.6 to 3 times too large."}, "notes": ["The gradients are for atoms at rest. Vzz is the tensor's principal value of largest size. A coupling is the size of eQVzz/h, for the isotope's tabulated quadrupole moment Q (Stone, IAEA, INDC(NDS)-0833, 2021). A site's number counts its element's sites in the structure's order.", "Spin–orbit coupling is left out, which can move the gradients at and beside Np and Te. In our tests it moved some heavy elements' by next to nothing, and Bi's in Bi₂Se₃ by over half.", "The gradients are those of the magnetic state, whose order, uneven filling of the orbitals or slight distortion can give a site a gradient or an asymmetry that the structure's symmetry forbids. Where it makes a site's atoms differ, the largest is given. An NQR line leaves out the hyperfine field of that order, which would split it.", "The remaining notes are on the crystal's structure and ground state.", "A partly filled 5f shell has several states in r²SCAN, and a calculation can end in one that is up to 0.1 eV per atom above the lowest, with another gap and another ranking of the magnetic orders.", "The ground state's moments on neptunium are the spins alone, without the orbital moments that spin–orbit coupling brings. The real moments on neptunium, and their order, may be quite different, or they may vanish.", "With moments on an open 5f shell, the gap in r²SCAN+rVV10 was typically one to two thirds of HSE06's in our tests, both without spin–orbit coupling, which may narrow them.", "With spin–orbit coupling a gap in r²SCAN+rVV10 is usually too narrow, so it needn't be nearer the real one than the gap without.", "r²SCAN+rVV10 can choose the wrong magnetic order, or give one to a crystal that really has none."], "caution": "The crystal's structure or ground state is in some doubt; see the notes after the results.", "values": {"sites": {"Rb1": {"Vzz_1e21_V_per_m2": -3.34, "asymmetry": 0.03, "Vzz_axis": "at 45° to its shortest bond (to Te)", "isotope": "87Rb", "quadrupole_coupling_size_MHz": 10.8, "highest_NQR_line_MHz": 5.39}, "Rb2": {"Vzz_1e21_V_per_m2": -3.03, "asymmetry": 0.03, "Vzz_axis": "at 46° to its shortest bond (to Te)", "isotope": "87Rb", "quadrupole_coupling_size_MHz": 9.78, "highest_NQR_line_MHz": 4.89}, "Y": {"Vzz_1e21_V_per_m2": 0.6, "asymmetry": 0.42}, "Np": {"Vzz_1e21_V_per_m2": null}, "Te1": {"Vzz_1e21_V_per_m2": -4.08, "asymmetry": 0.63}, "Te2": {"Vzz_1e21_V_per_m2": 3.19, "asymmetry": 0.75}}}, "structure": {"cell": {"a": 7.876, "b": 4.555, "c": 8.838, "beta": 107.38}, "sites": [["Rb", "1a", 0, 0, 0], ["Rb", "1e", 0.5, 0.5, 0], ["Y", "1f", 0, 0.5, 0.5], ["Np", "1g", 0.5, 0, 0.5], ["Te", "2m", 0.229, 0, 0.7033], ["Te", "2n", 0.2594, 0.5, 0.2948]], "relaxed_in": "r²SCAN+rVV10", "starting_structure": "a calculated one from the Alexandria database"}, "ground_state": {"method": "r²SCAN+rVV10", "program": "dft", "energy_above_hull_meV_per_atom": 3, "magnetic_order": "antiferromagnetic", "kind_of_order_is_decided_in_this_method": false}, "notes_on_the_results": {"notes": ["In 10²¹ V/m², Vzz comes out as +4.19 (asymmetry 0.61) at Np. That isn't given as a value, since the f shell may be partly filled, and this calculation can't be relied on for which of its orbitals are filled.", "The remaining notes are on the crystal's structure and ground state.", "Its orders lie further apart than couplings of spins could put them, mostly by their fillings of the 5f orbitals, so the order is in doubt."]}, "run_times": {"this_property": ["r²SCAN+rVV10 single point with electric field gradients (16 atoms, 4×4×4 k-mesh, spin-polarised): 2.2 min on 16 vCPUs (Intel Xeon)."]}}